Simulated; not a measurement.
{"formula": "Zn3InAlO6", "space_group": "R3m", "property": "piezoelectric response", "method": {"name": "r²SCAN, from the Berry phases and stresses of strained cells, the Born charges and the vibrations at Γ, at 0 K", "program": "dft", "known_error": "In our tests of r²SCAN on three crystals like wurtzite, d₃₃ was 2 to 20% from the measured one, and a soft crystal's coefficients, or those whose electrons' and atoms' parts largely cancel, can be much further off."}, "notes": ["The coefficients are the independent ones of one domain, in Voigt's notation, with x along a and y in the plane of a and b. e is for a held strain, and d for a free crystal.", "The remaining notes are on the crystal's structure and ground state.", "The gap of an oxide of Zn, Cd, In or tetravalent Sn in r²SCAN is often half the real one."], "structure": {"cell": {"a": 3.249, "c": 41.285}, "sites": [["Zn", "3a", 0, 0, 0], ["Zn", "3a", 0, 0, 0.1222], ["Zn", "3a", 0, 0, 0.5184], ["In", "3a", 0, 0, 0.2592], ["Al", "3a", 0, 0, 0.3944], ["O", "3a", 0, 0, 0.0612], ["O", "3a", 0, 0, 0.1699], ["O", "3a", 0, 0, 0.349], ["O", "3a", 0, 0, 0.44], ["O", "3a", 0, 0, 0.5659], ["O", "3a", 0, 0, 0.9527]], "relaxed_in": "r²SCAN", "starting_structure": "a calculated one, made by putting other elements into a structure from the Materials Project or the Crystallography Open Database and relaxing it with the learned potential PET-OMat"}, "values": {"largest_longitudinal_e_C_per_m2": 0.31, "largest_longitudinal_d_pC_per_N": 1.9, "largest_shear_d_pC_per_N": 3.5, "size_of_hydrostatic_d_pC_per_N": 0.2, "largest_longitudinal_g_mV_m_per_N": 23.1, "largest_thickness_coupling_k2_percent": 0.4, "largest_shear_thickness_coupling_k2_percent": 0.7, "largest_clamped_film_e31f_C_per_m2": 0.26, "largest_harvesting_figure_GPa": 0.8, "e_C_per_m2": {"e15": -0.12, "e22": 0.12, "e31": -0.09, "e33": 0.31}, "d_pC_per_N": {"d15": -2.6, "d22": 1.1, "d31": -0.8, "d33": 1.8}, "elastic_constants_GPa": {"C11": 248, "C12": 137, "C13": 122, "C33": 287, "C44": 49.0, "C14": -4.4}}, "ground_state": {"method": "r²SCAN", "program": "dft", "energy_above_hull_meV_per_atom": 33, "magnetic_order": "none"}, "notes_on_the_results": {"notes": ["The longitudinal e is largest in size along c, at +0.31 C/m². Of that, −0.12 comes from the electrons with the atoms held, and +0.43 from the atoms' shifts, to which the vibration at 452 cm⁻¹ (70% O and 22% Al, by kinetic energy) gives +0.45.", "A plate's most nearly longitudinal thickness vibration has a coupling k² of up to 0.4%, with the plate's normal along c. Along it, the static permittivity with the cell held is 10.0, and the stiffness against stretching is 287 GPa. A shear thickness vibration's k² is up to 0.7%, with the normal along (x, y, z) = (0.00, −0.57, 0.82). Its motion is along (x, y, z) = (0.00, 0.88, 0.48), with an e of 0.20 C/m² in size and a stiffness at zero field of 66.4 GPa. The static permittivity along that normal is 9.8.", "In a film that its substrate holds in the plane, the transverse coefficient e₃₁,f, which is the charge on its faces for a stretch in the plane, is up to 0.26 C/m² in size, with the film's normal along (x, y, z) = (0.65, 0.65, 0.41). With that normal, e₃₁,f is +0.26 C/m² for a stretch along (x, y, z) = (−0.13, −0.43, 0.89), against +0.12 for one across that. Of the +0.26, −0.11 comes from the electrons with the atoms held, and +0.37 from the atoms' shifts. The harvesting figure e₃₁,f²/ε is up to 0.8 GPa, with the normal along (x, y, z) = (0.65, 0.65, 0.40), where the film's relative permittivity is 9.4.", "In size, the largest longitudinal d is 1.9 pC/N, along (x, y, z) = (0.00, −0.93, 0.38). The largest voltage coefficient g of a plate with electrodes on its faces, which is d over the free crystal's permittivity, both along its normal, is 23.1 mV m/N, along (x, y, z) = (0.00, −0.93, 0.37). The largest shear coefficient of any cut is 3.5 pC/N in size, with the field along a, and the shear in a plane that contains the field. The hydrostatic coefficient, which is the polarisation that an equal pressure on all sides gives, is 0.2 pC/N in size. For a field along the polar axis, in whichever sense gives the larger result, the least of the three principal strain coefficients is −0.8 pC/N. That is no further from zero than its error of 0.8 pC/N, so its sign isn't settled."]}, "run_times": {"this_property": ["r²SCAN DFPT Γ-point phonons, permittivity and Born charges with their ground state (11 atoms, 169 k-points, further k-points of its own for the field's response): 47 s on 16 vCPUs (AMD EPYC).", "r²SCAN single point with Berry-phase polarisation (11 atoms, 10×10×10 k-mesh): 81 s on 4 vCPUs (AMD EPYC).", "r²SCAN single point with Berry-phase polarisation, 4 runs (11 atoms, 10×10×10 k-mesh): 51 to 64 s each on 16 vCPUs (AMD EPYC), summing to 4.0 min.", "Together these used 82 vCPU-minutes."]}}